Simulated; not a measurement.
{"formula": "CsYbF3", "space_group": "Pm-3m", "property": "surface energy and work function", "of": {"face": "(1 1 1)", "termination": "half a plane of Yb, with CsF3 at 1.33 Å beneath it as cut"}, "method": {"name": "r²SCAN on a slab", "program": "dft"}, "notes": ["The cut leaves half of one plane on each side, and a face that ends in a whole plane can have very different values.", "The cut breaks 16.4 Cs–F (3.25 Å) and 8.2 Yb–F (2.30 Å) bonds per nm², for the two new faces together.", "The values leave out spin–orbit coupling.", "The remaining notes are on the crystal's structure and ground state.", "r²SCAN binds trivalent Yb too weakly, by about 0.6 eV for each Yb atom beyond its usual error, and divalent YbCl₂ by 0.4, in our tests against measurement."], "caution": "Some of these results are doubtful; see the notes after them.", "values": {"surface_energy_J_per_m2": null, "work_function_eV": null}, "structure": {"cell": {"a": 4.591}, "sites": [["Cs", "1a", 0, 0, 0], ["Yb", "1b", 0.5, 0.5, 0.5], ["F", "3c", 0, 0.5, 0.5]], "relaxed_in": "r²SCAN", "starting_structure": "a calculated one from the Materials Project", "slab": {"atoms": 60, "thickness_A": 15.9, "surface_cell": {"a": 6.49, "b": 11.25, "gamma": 90.0}}}, "ground_state": {"method": "r²SCAN", "program": "dft", "energy_above_hull_meV_per_atom": 4, "magnetic_order": "none"}, "notes_on_the_results": {"notes": ["Those differ slightly, which adds to the error of any difference between the runs, and can by itself fail a check.", "More than 3.5 Å below the face, neighbouring atoms move 0.5 Å against each other as the slab relaxes, so it may no longer be a piece of this crystal. So its figures are unreliable, and none is given as a value.", "The slab is bare and stoichiometric. A learned potential (PET-OMat) chose its cut, and r²SCAN relaxed it from the crystal's own positions, with its middle held.", "The remaining notes are on the crystal's structure and ground state.", "r²SCAN puts ytterbium's filled 4f states too high, which often closes a gap. In that functional the crystal's electrons nearly fill whole bands, so the real one may well be a semiconductor.", "Spin–orbit coupling takes the ground state's density of states at the Fermi level from 0.28 to 0.00 per eV per atom."], "on_the_method": {"known_error": "None applies, since it gives no value."}}, "run_times": {"this_property": ["The learned potential PET-OMat, first guess at the structure, which DFT may not use (5 atoms): 8 s on 4 vCPUs (Intel Xeon).", "The learned potential PET-OMat, screening and relaxations of candidate slabs, 3 runs (at most 112 atoms): from 97 s (1 face) to 4.8 min (7 faces) on 16 vCPUs, summing to 9.0 min.", "r²SCAN relaxation in a fixed cell, 6 runs (cell with vacuum): from 48 s (30 atoms, 36 k-points, 6 steps) to 3.6 min (60 atoms, 24 k-points, 11 steps) on 16 vCPUs, summing to 11 min.", "r²SCAN single point, 9 runs: from 8 s (10 atoms, 1,215 k-points) to 2.0 min (50 atoms, 60 k-points, cell with vacuum) on 16 vCPUs (AMD EPYC), summing to 7.7 min.", "r²SCAN single point, 2 runs (5 atoms): 30 s (2,025 k-points) and 36 s (2,160 k-points) on 4 vCPUs (AMD EPYC).", "r²SCAN single point (30 atoms, 81 k-points, cell with vacuum): 7.5 min on 16 vCPUs (AMD EPYC).", "Together these used 9.5 vCPU-hours.", "These runs were for 6 cuts of its faces together."]}}